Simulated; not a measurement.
{"formula": "Ca2IrSi2", "space_group": "P4/mbm", "property": "electric field gradients and quadrupole couplings", "method": {"name": "r²SCAN", "program": "dft", "known_error": "These runs use's own PAW data, which differ from the ground state's."}, "notes": ["The gradients are for atoms at rest. Vzz is the tensor's principal value of largest size. A coupling is the size of eQVzz/h, for the isotope's tabulated quadrupole moment Q (Stone, IAEA, INDC(NDS)-0833, 2021).", "Spin–orbit coupling is left out, which can move the gradients at and beside Ir. In our tests it moved some heavy elements' by next to nothing, and Bi's in Bi₂Se₃ by over half."], "caution": "Some of these results are doubtful; see the notes after them.", "structure": {"cell": {"a": 6.473, "c": 4.623}, "sites": [["Ca", "4g", 0.179, 0.679, 0], ["Ir", "2b", 0, 0, 0.5], ["Si", "4h", 0.3665, 0.8665, 0.5]], "relaxed_in": "r²SCAN", "starting_structure": "a calculated one from the Alexandria database"}, "values": {"sites": {"Ca": {"Vzz_1e21_V_per_m2": -2.48, "asymmetry": 0.36, "isotope": "43Ca", "quadrupole_coupling_size_MHz": 2.45, "highest_NQR_line_MHz": 0.518}, "Ir": {"Vzz_1e21_V_per_m2": 38.6, "asymmetry": 0.0, "Vzz_axis": "along c", "isotope": "191Ir", "quadrupole_coupling_size_MHz": 761, "highest_NQR_line_MHz": 381}, "Si": {"Vzz_1e21_V_per_m2": -1.77, "asymmetry": 0.41}}}, "ground_state": {"method": "r²SCAN", "program": "dft", "energy_above_hull_meV_per_atom": 102, "magnetic_order": "none"}, "notes_on_the_results": {"notes": ["By Löwdin's projections in the DFT code, Ir's d orbitals hold 8.10 electrons, and dxy + dx²−y² − (dxz + dyz)/2 − dz² is −0.24, with z along the axis of Vzz. These counts move charge from anions to cations, so they compare only between sites with like neighbours, and to about 0.03 electron. A positive imbalance makes Vzz more positive, but uneven p orbitals, which aren't counted, often outweigh it.", "The gradient at Ir is less sure than the known error says.", "At Ca and Si, a coarser mesh of k-points may change the gradient by up to a quarter, or by 0.04 × 10²¹ V/m² where it is small.", "The remaining notes are on the crystal's structure and ground state.", "Another structure of this formula, one from OQMD in space group C2/m, lies 76 meV per atom below the crystal."]}, "run_times": {"this_property": ["r²SCAN single point with electric field gradients (10 atoms, 1,944 k-points): 1.7 min on 4 vCPUs (Intel Xeon).", "r²SCAN single point with electric field gradients on a coarser k-mesh as a check (10 atoms, 980 k-points): 44 s on 4 vCPUs (Intel Xeon).", "r²SCAN single point (10 atoms, 448 k-points): 10 s on 4 vCPUs (AMD EPYC).", "Together these used 11 vCPU-minutes."]}}